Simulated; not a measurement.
{"formula": "CaLaAgAu", "space_group": "F-43m", "property": "relaxed structure and formation energy", "method": {"name": "r²SCAN", "program": "dft", "known_error": "On alloys and other crystals with few anions or none in our tests, it missed measured formation enthalpies by 0.05 eV per atom and volumes by 1.5% on average. Its competing phases and elements may have used one too. Put on one zero, their energies agreed within 0.13 meV per atom in nine of ten, but about one magnetic run in fifty ended in another state."}, "notes": ["A learned potential took the relaxation's first steps, and DFT finished it. No distortion of lower symmetry was looked for, except any that an order of spins or orbitals brings, so the crystal may be unstable against one.", "The values with spin–orbit coupling rest on a further run, with no atom moved. All the others leave it out.", "The hull is built from a list of measured and predicted phases of these elements, in the same method. Most of those were relaxed by a learned potential and then loosely by DFT, which in a few left the potential's cell as it was.", "In our tests the cohesive energies of 22 transition metals missed by 0.4 eV per atom on average, and a compound carries its elements' errors in proportion.", "The states at the Fermi level are averaged over about 0.1 eV.", "The formation energy is relative to fcc Ca, double hcp La, fcc Ag and fcc Au.", "Our list of phases has no other structure of this formula, so none was compared."], "values": {"formation_energy_eV_per_atom": -0.587, "energy_above_hull_meV_per_atom": 16, "cohesive_energy_eV_per_atom": 3.66, "band_gap_eV": 0.0, "states_at_fermi_level_per_eV_per_atom": 0.73, "unenhanced_sommerfeld_coefficient_mJ_per_K2_per_mol_of_atoms": 1.72, "density_g_per_cm3": 7.83, "volume_Å3_per_atom": 25.64, "magnetic_order": "none", "formation_energy_with_spin_orbit_eV_per_atom": -0.596, "band_gap_with_spin_orbit_eV": 0.0, "states_at_fermi_level_with_spin_orbit_per_eV_per_atom": 0.72, "dimensions_of_bonding": 3, "is_polar": false, "nearest_neighbours_Å": {"Ca–Ag": 3.22, "La–Ag": 3.22, "La–Au": 3.22}, "neighbours": {"Ca": "4 Ag at 3.22 Å, 4 Au at 3.22 Å and 6 La at 3.72 Å", "La": "4 Ag at 3.22 Å, 4 Au at 3.22 Å and 6 Ca at 3.72 Å", "Ag": "4 Ca at 3.22 Å and 4 La at 3.22 Å", "Au": "4 La at 3.22 Å and 4 Ca at 3.22 Å"}, "shortest_distances_of_other_pairs_Å": {"Ag–Au": 3.72}, "lowest_mixture_of_other_formulas": [{"formula": "CaAg", "space_group": "Cmcm", "share_of_atoms": 0.5, "formation_energy_eV_per_atom": -0.306, "structure_is_from": "the Materials Project"}, {"formula": "LaAu", "space_group": "Cmcm", "share_of_atoms": 0.5, "formation_energy_eV_per_atom": -0.9, "structure_is_from": "the Materials Project"}], "energy_above_that_mixture_meV_per_atom": 16}, "structure": {"cell": {"a": 7.43}, "sites": [["Ca", "4a", 0, 0, 0], ["La", "4b", 0.5, 0.5, 0.5], ["Ag", "4c", 0.25, 0.25, 0.25], ["Au", "4d", 0.75, 0.75, 0.75]], "relaxed_in": "r²SCAN", "before_relaxation": {"source": "a calculated one from the Alexandria database", "space_group": "F-43m", "cell": {"a": 7.467}, "sites": [["Ca", "4a", 0, 0, 0], ["La", "4b", 0.5, 0.5, 0.5], ["Ag", "4c", 0.25, 0.25, 0.25], ["Au", "4d", 0.75, 0.75, 0.75]]}}, "notes_on_the_results": {"notes": ["No lower state came from starting with parallel or opposed spins."]}, "run_times": {"relaxation_and_ground_state": ["The learned potential PET-MAD, first guess at the structure, which DFT may not use (4 atoms): 13 s on 4 vCPUs (AMD EPYC).", "r²SCAN single point, 9 runs: from 6 s (4 atoms, 7×7×7 k-mesh, light settings) to 28 s (8 atoms, 256 k-points, spin-polarised, light settings) on 4 vCPUs (AMD EPYC), summing to 99 s.", "r²SCAN relaxation, 2 runs (4 atoms, 4 steps): 9 s (7×7×7 k-mesh) and 18 s (13×13×13 k-mesh) on 4 vCPUs (AMD EPYC).", "r²SCAN single point with band energies (4 atoms, 432 k-points, bands at 83 k-points): 15 s on 4 vCPUs (AMD EPYC).", "r²SCAN single point with density of states (4 atoms, 11×11×11 k-mesh): 16 s on 4 vCPUs (AMD EPYC).", "r²SCAN+SOC single point with density of states (4 atoms, 11×11×11 k-mesh): 13 s on 16 vCPUs (AMD EPYC).", "Together these used 15 vCPU-minutes."]}}